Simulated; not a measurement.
{"formula": "CaF2", "space_group": "Fm-3m", "property": "point defect", "of": {"defect": "Y on Ca's site"}, "method": {"name": "r²SCAN supercell at one k-point, searched from several starting structures in PBEsol, corrected for its size, and set against HSE06's band edges, with the energies of the states that are stable or nearly so from a larger supercell of 117 atoms", "program": "VASP 6.6.1, with our DFT code for the band edges and the permittivity, and pydefect 0.10.1 for the correction", "known_error": "Twenty donors' levels were 0.15 eV from measured ones on average, but the seven deeper than 0.1 eV were 0.4 off and the worst 1.4; formation energies were 0.5 eV off for Schottky and Frenkel pairs, nearly all in halides, and a like calculation of neutral oxygen vacancies was 0.8 eV off; those tests had no larger supercell."}, "notes": ["Charges from +1 to −1 were calculated, in a supercell of 60 atoms whose images lie 10.2 Å apart. There, at one mean-value k-point, away from Γ, VASP relaxed eight defect structures with PBEsol, and then, with r²SCAN, the best at each charge that the defect held. A relaxation stops, often at its first step in the second functional, once it is predicted to gain under 4 meV more in the first or 8 meV in the second, and that gain is counted. One that runs out of steps may have up to 50 meV left. The size correction (after Kumagai and Oba) uses a static permittivity of 7.2.", "Only the nearest neighbours are listed, so longer bonds may be left out. Where Y has a partly filled d shell, its levels are less sure, since r²SCAN misplaces such a shell. HSE06 often makes so wide a gap too narrow, by a few tenths of an eV or, in the widest, by over 2 eV, so levels may lie further from one edge or both than is given, and one just inside the true gap may be missed. The edges' error also passes into the formation energies of charged states, and of those with a shallow or localised carrier.", "The remaining notes are on the crystal's structure and ground state.", "The gap of a halide in r²SCAN is typically 25 to 35% too narrow, by our tests."], "caution": "Some of these results are doubtful; see the notes after them.", "values": {"host_band_gap_eV": 9.45, "stable_charges": [1, 0], "further_charges_may_be_stable": true, "transition_levels": [{"charges": "+1/0", "above_valence_band_eV": null, "below_conduction_band_eV": null}], "formation_energy_with_fermi_level_at_valence_band_top_eV": {"+1": -7.38, "0": null, "-1": 10.62}, "formation_energy_with_fermi_level_in_mid_gap_eV": -2.65, "growth_for_these_energies": {"favours_the_defect": "most", "chemical_potentials_from_elements_at_0_K_eV": {"Y": 0.0, "Ca": -0.77}, "in_equilibrium_with": ["elemental Y", "solid YF₃ from the Materials Project"]}, "unpaired_electrons": {"+1": 0, "0": 1}}, "structure": {"cell": {"a": 5.44}, "sites": [["Ca", "4a", 0, 0, 0], ["F", "8c", 0.25, 0.25, 0.25]], "relaxed_in": "r²SCAN", "starting_structure": "a measured one from the Crystallography Open Database"}, "ground_state": {"method": "r²SCAN", "program": "our DFT code", "energy_above_hull_meV_per_atom": 0, "magnetic_order": "none"}, "notes_on_the_results": {"notes": ["Aligned by the mean electrostatic potential, HSE06's valence-band top lies 1.03 eV below r²SCAN's, and its conduction-band bottom 0.38 eV above r²SCAN's, whose gap is 8.03 eV with the supercell's settings. Unless it is said below, a deep level stays put while those edges move, so its depth changes by that edge's shift.", "With r²SCAN, VASP also relaxed the states that are stable or nearly so in a larger supercell, of 117 atoms whose images lie 12.8 Å apart, and corrected them likewise. That changed their energies by +0.05 eV at +1 and −0.01 eV at 0 with the electron trapped. The results include those changes, while the structures, the relaxation that follows a capture and any other state's energy are the first cell's. Counting from the valence-band top, the first cell alone gave (+1/0) at 7.71 eV. Not all of that is settled.", "It isn't known whether the defect can turn negative.", "At a charge of +1, it has 8 F at 2.27 Å, where Ca had 8 F at 2.36 Å. At a charge of 0 the defect has the localised electron. 89% of its orbital is on one Y. The Y's 8 bonds to F, of 2.27 Å, lengthen by 0.11 Å.", "The following capture's numbers are only for information, and aren't settled, since the energy of one of its two charges isn't. At a charge of 0 the defect can capture a hole from the valence-band top, which frees 7.65 eV. The atoms then move, by 1.8 amu^½ Å in mass-weighted distance, and give 1.52 eV to phonons, so the emission peaks at 6.13 eV. Of that relaxation, 0.71 eV is the correction for the cell's size, mostly for the ions' polarisation beyond it. The motion and its forces are only those within the cell. By the forces that set off that motion, the phonons' mean energy is 50 meV, and so the Huang–Rhys factor is 30. That makes the band 0.65 eV wide at half its height in the cold, and 0.75 eV at 300 K. The two states' parabolas cross 6.2 eV up, which is the classical barrier to capture without light. Any error in HSE06's gap passes into these energies.", "At a charge of 0 the electron settles deeply on Y, whose empty d levels r²SCAN may put far too low, so that charge's energy and levels aren't settled.", "These numbers aren't settled, and are only for information. With the Fermi level at the valence-band top, the formation energy came out at 0.28 eV at a charge of 0. A localised carrier's energy is from an orbital of the distorted cell without it, and moves with its band edge from r²SCAN to HSE06. Counted from the valence-band top, the runs put the level (+1/0) at 7.65 eV.", "F₂ is taken as no richer than at 1000 K and 1 bar, and all else is at 0 K. With the Fermi level less than 7.38 eV above the valence-band top its energy is below zero, so it would form until it had pushed the Fermi level back.", "The remaining notes are on the crystal's structure and ground state.", "Only estimates put some other structures of this formula higher, so one may still be lower. They rest partly on a stored DFT result in our DFT code's r²SCAN+rVV10, shifted by a fit to the scale of our DFT code's r²SCAN, and partly on a structure that a learned potential relaxed, and DFT didn't."]}, "run_times": {"this_property": ["Our DFT code, r²SCAN single point (3 atoms, 6×6×6 k-mesh): 3 s on 4 vCPUs (AMD EPYC).", "Our DFT code, HSE06 single point with band energies (3 atoms, 5×5×5 k-mesh, bands at 3 k-points): 5 s on 16 vCPUs (AMD EPYC).", "Our DFT code, r²SCAN single point with band energies (3 atoms, 432 k-points, bands at 4 k-points): 3 s on 4 vCPUs (AMD EPYC).", "Our DFT code, r²SCAN DFPT Γ-point phonons, permittivity and Born charges with their ground state (3 atoms, 6×6×6 k-mesh, 6×6×6 k-mesh for the density and further k-points of its own for the field's response): 6 s on 4 vCPUs (AMD EPYC).", "pydefect, finite-size charge corrections, 14 runs: 2 to 3 s each on 4 vCPUs (Intel Xeon), summing to 29 s.", "Its runs, timed or not, include those on the perfect crystal, and any on an element, but not those behind its hull of competing phases."]}}